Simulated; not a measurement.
{"formula": "La4Pt3Ga", "space_group": "Pmm2", "property": "plasma frequency and Fermi velocity", "method": {"name": "r²SCAN", "program": "The DFT code and BoltzTraP2 26.3.1", "known_error": "In our tests on 28 metals, its plasma frequencies missed the measured ones by 13% in the median and were mostly too high, most of all in the magnets Fe and FeSn, at 1.7 and 2.6 times the measured."}, "notes": ["BoltzTraP2 interpolated the bands from 441 irreducible k-points. The sums over the Fermi surface are at 300 K, without spin–orbit coupling. The plasma frequency is Drude's, unscreened. All electrons are taken to have one mean free path λ, which isn't calculated. Correlations that make electrons heavier are left out."], "structure": {"cell": {"a": 4.019, "b": 4.532, "c": 11.409}, "sites": [["La", "1a", 0, 0, 0], ["La", "1b", 0, 0.5, 0.2836], ["La", "1c", 0.5, 0, 0.5049], ["La", "1d", 0.5, 0.5, 0.7668], ["Pt", "1a", 0, 0, 0.7301], ["Pt", "1b", 0, 0.5, 0.5486], ["Pt", "1c", 0.5, 0, 0.2164], ["Ga", "1d", 0.5, 0.5, 0.0685]], "relaxed_in": "r²SCAN", "starting_structure": "a calculated one from the Alexandria database"}, "values": {"plasma_frequency_eV": 3.27, "rms_fermi_velocity_1e5_m_per_s": 3.68, "resistivity_times_mean_free_path_1e-16_ohm_m2": 19.0, "lowest_plasma_frequency_eV": 2.27, "highest_plasma_frequency_eV": 3.82, "resistivity_times_mean_free_path_along_best_axis_1e-16_ohm_m2": 14.5, "resistivity_times_mean_free_path_along_worst_axis_1e-16_ohm_m2": 34.8}, "ground_state": {"method": "r²SCAN", "program": "dft", "energy_above_hull_meV_per_atom": 27, "magnetic_order": "none"}, "notes_on_the_results": {"notes": ["The plasma frequency is 3.82 eV along b, 3.51 along a and 2.27 along c, with a root mean square of 3.27. On their own k-mesh, these sums have 0.78 states per eV and atom at the Fermi level.", "The resistivity times λ is 14.5 × 10⁻¹⁶ Ω m² along b, 16.5 along a and 34.8 along c, with a harmonic mean of 19.0."]}, "run_times": {"this_property": ["r²SCAN single point with band energies (8 atoms, 240 k-points, bands at 72 k-points): 39 s on 4 vCPUs (AMD EPYC).", "r²SCAN single point with band energies, 4 runs (8 atoms, 240 k-points): from 15 s (bands at 186 k-points) to 27 s (bands at 320 k-points) on 16 vCPUs (AMD EPYC), summing to 94 s.", "BoltzTraP2, band interpolation and Boltzmann transport, 3 runs (8 atoms, 8 bands): from 4 s (72 irreducible k-points) to 7 s (441 irreducible k-points) on 4 vCPUs (AMD EPYC), summing to 16 s.", "Together these used 29 vCPU-minutes."]}}